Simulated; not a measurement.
{"property": "charge levels of a point defect", "host": "hexagonal La₂O₃", "formula": "La2O3", "space_group": "P-3m1", "defect": "C on a site of O", "symbol": "C_O", "method": "The defects' values and the gaps are calculated by DFT, and not measured. The main ones are the hybrid HSE06's, with PBE0's and r²SCAN's beside them where those were obtained. The program is the DFT code, a plane-wave PAW code, at 420 eV, with one mean-value k-point in each supercell. In every functional the cell is held at r²SCAN's lattice, and the host's sites and the distances between them are r²SCAN's. At each charge r²SCAN relaxed many starts in the small cell (sites, bonds made or broken, spins and random moves), and the best of those in the main cell. HSE06 then relaxed the best few at the charges that might be stable, with further starts where a carrier might settle on one atom. PBE0, whose gap is wider, relaxed HSE06's lowest states again. Charged cells have Kumagai and Oba's correction (Phys. Rev. B 89, 195205), by our own code, with the static permittivity. Band edges are the perfect crystal's in the same functional, a hybrid's from a coarse mesh plus r²SCAN's change to a fine one, and they aren't shifted to the measured gap. As a check of the size, r²SCAN's lowest structures were relaxed again in the large cell. There is no spin–orbit coupling, dispersion term or vibrational energy. Each run's spin is collinear and fixed. Open shells with no net spin were tried only on dangling bonds in a covalent crystal, or where some moments had turned over by themselves. Holes on separate anions were mostly tried only with parallel spins, so their net spin is undecided.", "known_error": "Against 60 measured levels of pairs, most of them in Si and none a deep one in an oxide, this method's HSE06 missed by 0.09 eV on average and by at most 0.42, so close levels or spins may be in the wrong order, and 14 of the 60 came out metastable or at or beyond a band's edge. Against 18 measured binding energies HSE06 missed by 0.21 eV on average and by at most 0.74, nearly always binding too strongly. Other functionals' values weren't checked against measurements. Levels in wide-gap oxides and nitrides are probably less sure, since they move with the share of exact exchange. The large cell moved about 95% of r²SCAN's levels and bindings by 0.09 eV or less, though it tends to move a layered host's further. Searching 61 defects again, with three times the random moves, found a lower state in HSE06 for 5 of them, by 0.2 to 0.5 eV, and at 7 of 183 stable charges.", "definitions": "Each charge has the lowest sites, shape and spin that were found for it, so a level may join states on unlike sites. Levels are thermodynamic. Stable charges, structures and unlabelled values are HSE06's. A level at or just beyond an edge is of a localised state, and may lie inside the real gap, above all where HSE06's is too narrow. Another functional's values are for the same charges, from its own valence band, and may lie outside its own gap. They're left out where no such state was obtained in it, or its lowest isn't counted. A state isn't counted if a carrier has over 30% of its weight spread on the far half of the atoms, so shallow, hydrogen-like levels are missing, and such a donor or acceptor shows as charged across the gap. Nor is one in which the host breaks down at an extreme charge, by joining its anions with more holes than the parts bring or by further atoms leaving their sites, though most that have a milder charge's shape do count, as do most pairs with v_O at +2. Such states weren't searched in full. A state's energy is its cell's less the perfect cell's, with its electrons exchanged at the valence band's top and no reservoir for its atoms. Its nearest atoms are in Å from its middle. An atom's moment is the spin in its share of the cell, which can be a neighbour's dangling bond's. A small v is a vacancy.", "notes_with_values_in_HSE06_unless_they_name_another_method": ["Some of these results are doubtful; see the notes after them."], "band_gap_eV": {"HSE06": 5.31, "PBE0": 6.05, "r2SCAN": 4.23}, "stable_charges_in_HSE06": [6, 4, 2, 0, -1, -2], "charge_transition_levels": [{"transition": "(+6/+4)", "above_valence_band_eV": {"HSE06": 2.49, "PBE0": 2.7, "r2SCAN": 1.47, "r2SCAN_in_the_large_cell": 1.49}, "below_conduction_band_in_HSE06_eV": 2.82}, {"transition": "(+4/+2)", "above_valence_band_eV": {"HSE06": 2.89, "PBE0": 3.27, "r2SCAN": 2.19, "r2SCAN_in_the_large_cell": 2.12}, "below_conduction_band_in_HSE06_eV": 2.41}, {"transition": "(+2/0)", "above_valence_band_eV": {"HSE06": 3.0, "PBE0": 3.37, "r2SCAN": 2.18, "r2SCAN_in_the_large_cell": 2.2}, "below_conduction_band_in_HSE06_eV": 2.31}, {"transition": "(0/-1)", "above_valence_band_eV": {"HSE06": 3.02, "PBE0": 3.42, "r2SCAN": 2.29, "r2SCAN_in_the_large_cell": 2.3}, "below_conduction_band_in_HSE06_eV": 2.28}, {"transition": "(-1/-2)", "above_valence_band_eV": {"HSE06": 3.64, "PBE0": 4.04, "r2SCAN": 2.95, "r2SCAN_in_the_large_cell": 2.96}, "below_conduction_band_in_HSE06_eV": 1.67}], "levels_of_metastable_charges_between": [{"transition": "(+6/+5)", "above_valence_band_eV": {"HSE06": 3.35, "r2SCAN": 2.46}, "below_conduction_band_in_HSE06_eV": 1.96}, {"transition": "(+5/+4)", "above_valence_band_eV": {"HSE06": 1.63, "r2SCAN": 0.47}, "below_conduction_band_in_HSE06_eV": 3.68}, {"transition": "(+4/+3)", "above_valence_band_eV": {"HSE06": 3.2, "PBE0": 3.59, "r2SCAN": 2.69, "r2SCAN_in_the_large_cell": 2.54}, "below_conduction_band_in_HSE06_eV": 2.11}, {"transition": "(+3/+2)", "above_valence_band_eV": {"HSE06": 2.59, "PBE0": 2.95, "r2SCAN": 1.69, "r2SCAN_in_the_large_cell": 1.71}, "below_conduction_band_in_HSE06_eV": 2.72}, {"transition": "(+2/+1)", "above_valence_band_eV": {"HSE06": 3.01, "PBE0": 3.4, "r2SCAN": 2.27, "r2SCAN_in_the_large_cell": 2.3}, "below_conduction_band_in_HSE06_eV": 2.29}, {"transition": "(+1/0)", "above_valence_band_eV": {"HSE06": 2.99, "PBE0": 3.35, "r2SCAN": 2.09, "r2SCAN_in_the_large_cell": 2.1}, "below_conduction_band_in_HSE06_eV": 2.32}], "states": [{"method": "HSE06", "charge": 6, "stable_for_fermi_levels_eV": [0.0, 2.49], "net_spin_μB": 0, "structure": "One O lies between the sites, with 1 C at 1.28 Å, 2 O at 2.21 to 2.22 Å and 3 La at 2.54 to 2.84 Å. One O lies between the sites, with 1 C at 1.28 Å, 2 O at 2.21 to 2.22 Å and 3 La at 2.54 to 2.79 Å. One C lies between the sites, with 3 O at 1.28 to 1.29 Å and 3 La at 2.78 to 2.94 Å. A 6-fold site of O is empty, 3.82 Å from the O, 3.80 Å from the O and 3.13 Å from the C. A 4-fold site of O is empty, 1.02 Å from the O, 3.12 Å from the O and 2.29 Å from the C. A 4-fold site of O is empty, 3.15 Å from the O, 1.04 Å from the O and 2.31 Å from the C. Of the host's other atoms, these have drawn together: O–La from 3.67 to 2.46 Å, O–La from 3.67 to 2.54 Å and La–O from 3.67 to 2.69 Å. Of the host's other atoms, these have drawn apart: O–La from 2.45 to 3.51 Å, O–La from 2.45 to 3.35 Å and La–O from 2.45 to 3.89 Å.", "energy_eV": {"HSE06": 305.262}, "of_which_Kumagai_Oba_correction_eV": 1.784, "nearest_atoms": ["O 0.34 1.10 0.49", "O -0.76 -0.84 0.49", "C -0.31 0.19 -0.13", "O -0.58 0.34 -1.38", "La 0.93 -2.76 1.61", "La 2.87 0.56 1.65", "La 0.92 4.14 1.70", "O -0.89 -1.61 -4.29", "O 0.97 1.60 -4.23", "La -1.24 0.69 2.44", "La -3.19 -2.89 1.78", "La -1.24 -2.04 -1.81", "O 2.48 2.66 2.93", "La 1.16 2.07 -1.83", "O -2.98 -2.84 -0.63", "La 2.99 -1.71 -1.43", "La -1.18 0.71 -4.39", "O 0.97 4.02 -0.71", "La 1.02 -2.95 -4.48", "O -0.99 -3.72 3.06", "O 0.85 -2.73 -1.00", "O 2.79 0.63 -0.98", "La 3.10 0.67 -4.48", "O -3.00 -0.68 3.11", "O 0.88 -0.62 3.13", "O 2.84 -1.58 -5.05"], "next_state_found": {"method": "HSE06", "higher_by_eV": {"HSE06": 0.11}, "net_spin_μB": 0, "structure": "One O lies between the sites, with 1 C at 1.28 Å, 2 O at 2.21 to 2.24 Å and 3 La at 2.60 to 2.81 Å. One O lies between the sites, with 1 C at 1.28 Å, 3 O at 2.19 to 2.81 Å and 3 La at 2.55 to 2.69 Å. One C lies between the sites, with 3 O at 1.28 Å and 3 La at 2.70 to 2.89 Å. A 4-fold site of O is empty, 3.19 Å from the O, 1.00 Å from the O and 2.27 Å from the C. A 4-fold site of O is empty, 2.52 Å from the O, 4.02 Å from the O and 3.26 Å from the C. A 4-fold site of O is empty, 1.04 Å from the O, 3.07 Å from the O and 2.21 Å from the C. Of the host's other atoms, these have drawn together: La–O from 3.67 to 3.01 Å and La–O from 3.67 to 2.77 Å. Of the host's other atoms, these have drawn apart: La–O from 2.45 to 3.49 Å."}}, {"method": "HSE06", "charge": 5, "stable_for_fermi_levels_eV": null, "net_spin_μB": 1, "structure": "One O lies between the sites, with 1 C at 1.34 Å, 2 O at 2.27 Å and 3 La at 2.45 to 2.53 Å. One O lies between the sites, with 1 C at 1.34 Å, 2 O at 2.26 to 2.27 Å and 3 La at 2.45 to 2.53 Å. One C lies 0.40 Å from a 6-fold site of O, with 3 O at 1.34 Å and 6 La at 2.89 to 3.09 Å. One O lies between the sites, with 1 C at 1.34 Å, 2 O at 2.26 to 2.27 Å and 3 La at 2.45 to 2.53 Å. A 4-fold site of O is empty, 3.46 Å from the O, 3.46 Å from the O and 2.88 Å from the C. A 4-fold site of O is empty, 1.75 Å from the O, 3.46 Å from the O and 2.88 Å from the C. A 4-fold site of O is empty, 3.46 Å from the O, 1.75 Å from the O and 2.88 Å from the C. Its largest moments, in μB, are 0.53 on C, 0.10 on O, 0.10 on O and 0.10 on O.", "energy_eV": {"HSE06": 308.611}, "of_which_Kumagai_Oba_correction_eV": 1.317}, {"method": "HSE06", "charge": 4, "stable_for_fermi_levels_eV": [2.49, 2.89], "net_spin_μB": 0, "structure": "One O lies between the sites, with 1 C at 1.29 Å, 1 O at 2.20 Å and 3 La at 2.48 to 2.88 Å. One O lies between the sites, with 1 C at 1.29 Å, 1 O at 2.20 Å and 4 La at 2.49 to 3.27 Å. One C lies between the sites, with 2 O at 1.29 Å and 3 La at 2.68 to 2.79 Å. A 4-fold site of O is empty, 1.96 Å from the O, 1.95 Å from the O and 1.06 Å from the C. A 4-fold site of O is empty, 3.11 Å from the O, 1.01 Å from the O and 2.29 Å from the C. A 4-fold site of O is empty, 1.01 Å from the O, 3.12 Å from the O and 2.30 Å from the C. Of the host's other atoms, these have drawn together: La–O from 3.67 to 2.73 Å.", "energy_eV": {"HSE06": 310.238}, "of_which_Kumagai_Oba_correction_eV": 0.884, "nearest_atoms": ["O 0.46 1.01 -0.18", "O -0.63 -0.91 -0.17", "C -0.02 0.01 0.50", "La 2.72 -1.55 1.80", "La -3.23 -0.38 -1.30", "La -1.30 3.00 -1.30", "La -1.24 -3.91 -1.33", "La 2.78 3.06 -1.34", "La 0.93 -0.53 -2.07", "La 0.71 2.00 2.14", "La -1.37 -1.61 2.15", "O 0.72 3.77 -2.62", "O -2.92 -2.52 -2.61", "O 2.57 2.98 1.06", "O -1.27 -3.71 1.09", "O 2.56 -1.46 -0.67", "O -3.18 -0.48 1.13", "O -1.18 3.00 1.14", "O 0.73 -2.47 3.20", "O 2.55 0.67 3.20", "O -1.25 0.67 -2.79", "O 0.66 -2.76 -2.75", "O 2.73 0.83 -2.77", "O -1.31 0.75 3.39", "La -1.31 -1.56 -4.40", "La 0.74 1.95 -4.40"], "next_state_found": {"method": "HSE06", "higher_by_eV": {"HSE06": 0.48}, "net_spin_μB": 0, "structure": "One O lies between the sites, with 1 C at 1.29 Å, 1 O at 2.17 Å and 3 La at 2.45 to 2.61 Å. One C lies 0.35 Å from a 6-fold site of O, with 2 O at 1.29 to 1.30 Å and 6 La at 2.82 to 3.10 Å. One O lies between the sites, with 1 C at 1.30 Å, 1 O at 2.17 Å and 3 La at 2.45 to 2.63 Å. A 4-fold site of O is empty, 3.38 Å from the O, 2.87 Å from the C and 1.71 Å from the O. A 4-fold site of O is empty, 1.76 Å from the O, 2.92 Å from the C and 3.41 Å from the O. The two empty sites are 3.94 Å apart."}}, {"method": "HSE06", "charge": 3, "stable_for_fermi_levels_eV": null, "net_spin_μB": 1, "structure": "One O lies between the sites, with 1 C at 1.38 Å, 1 O at 2.26 Å and 3 La at 2.38 to 2.51 Å. One C lies on a 6-fold site of O, with 2 O at 1.38 to 1.39 Å and 6 La at 2.79 to 2.94 Å. One O lies between the sites, with 1 C at 1.39 Å, 1 O at 2.26 Å and 3 La at 2.38 to 2.51 Å. A 4-fold site of O is empty, 3.45 Å from the O, 3.00 Å from the C and 1.75 Å from the O. A 4-fold site of O is empty, 1.77 Å from the O, 3.02 Å from the C and 3.47 Å from the O. The two empty sites are 3.94 Å apart. Its largest moments, in μB, are 0.58 on C, 0.10 on O and 0.10 on O.", "energy_eV": {"HSE06": 313.439}, "of_which_Kumagai_Oba_correction_eV": 0.565}, {"method": "HSE06", "charge": 2, "stable_for_fermi_levels_eV": [2.89, 3.0], "net_spin_μB": 2, "structure": "One O lies between the sites, with 1 C at 1.31 Å, 3 La at 2.42 to 2.58 Å and 2 O at 3.05 to 3.08 Å. One C lies on a 6-fold site of O, with 1 O at 1.31 Å and 6 La at 2.81 to 2.94 Å. A 4-fold site of O is empty, 1.89 Å from the O and 3.15 Å from the C. Those two atoms are 1.31 Å apart. Its largest moments, in μB, are 1.28 on C and 0.32 on O.", "energy_eV": {"HSE06": 316.027}, "of_which_Kumagai_Oba_correction_eV": 0.284, "nearest_atoms": ["O -0.01 -0.01 -0.27", "C -0.99 -0.56 -0.95", "La 1.12 -2.01 0.52", "La -1.17 1.97 0.52", "La 3.06 1.75 0.43", "O 2.77 1.59 2.79", "La 1.05 0.63 -2.54", "La 0.98 0.56 3.90", "O -0.85 1.69 2.87", "O 1.04 -1.59 2.86", "La -3.00 -1.73 0.62", "La -0.99 -2.89 -2.54", "La -3.00 0.58 -2.55", "O 0.99 2.82 -0.80", "O 2.97 -0.57 -0.81", "O 1.00 -1.68 -3.09", "O -2.91 -1.68 -3.17", "O -0.98 1.73 -3.11", "O -2.96 0.59 1.22", "O -0.98 -2.86 1.21"], "next_state_found": {"method": "HSE06", "higher_by_eV": {"HSE06": 0.36}, "net_spin_μB": 2, "structure": "One C lies 0.79 Å from a 6-fold site of O, with 1 O at 1.30 Å and 4 La at 2.53 to 3.17 Å. A 4-fold site of O is empty, 2.36 Å from the C. Its largest moments, in μB, are 1.24 on C and 0.34 on O."}}, {"method": "HSE06", "charge": 1, "stable_for_fermi_levels_eV": null, "net_spin_μB": 1, "structure": "One O lies between the sites, with 1 C at 1.43 Å and 3 La at 2.34 to 2.58 Å. One C lies on a 6-fold site of O, with 1 O at 1.43 Å and 6 La at 2.74 to 2.91 Å. A 4-fold site of O is empty, 1.61 Å from the O and 2.94 Å from the C. Those two atoms are 1.43 Å apart. Its largest moments, in μB, are 0.68 on C and 0.13 on O.", "energy_eV": {"HSE06": 319.04}, "of_which_Kumagai_Oba_correction_eV": 0.072}, {"method": "HSE06", "charge": 0, "stable_for_fermi_levels_eV": [3.0, 3.02], "net_spin_μB": 2, "structure": "One C lies on a 6-fold site of O, with 6 La at 2.79 to 2.80 Å and 6 O at 3.13 to 3.20 Å. Its largest moments, in μB, are 1.60 on C.", "energy_eV": {"HSE06": 322.028}, "of_which_Kumagai_Oba_correction_eV": 0, "nearest_atoms": ["C 0.00 0.00 0.00", "La -2.02 1.13 -1.56", "La 2.02 -1.13 1.56", "La -0.02 -2.32 -1.56", "La 0.02 2.32 1.56", "La 2.02 1.16 -1.55", "La -2.02 -1.16 1.55", "O 0.00 2.25 -2.18", "O 0.01 -2.25 2.18", "O -1.95 1.13 2.18", "O 1.95 -1.13 -2.18", "O -1.99 -1.15 -2.23", "O 1.99 1.15 2.23"], "next_state_found": {"method": "HSE06", "higher_by_eV": {"HSE06": 0.43}, "net_spin_μB": 0, "structure": "One O lies between the sites, with 1 C at 1.62 Å and 4 La at 2.32 to 3.01 Å. One C lies on a 6-fold site of O, with 1 O at 1.62 Å and 6 La at 2.62 to 2.85 Å. A 4-fold site of O is empty, 1.51 Å from the O and 2.95 Å from the C. Those two atoms are 1.62 Å apart."}}, {"method": "HSE06", "charge": -1, "stable_for_fermi_levels_eV": [3.02, 3.64], "net_spin_μB": 1, "structure": "One C lies on a 6-fold site of O, with 6 La at 2.73 to 2.74 Å and 6 O at 3.20 to 3.21 Å. Its largest moments, in μB, are 0.79 on C.", "energy_eV": {"HSE06": 325.049}, "of_which_Kumagai_Oba_correction_eV": 0.056, "nearest_atoms": ["C 0.00 0.00 0.00", "La 1.96 1.13 -1.53", "La 1.96 -1.13 1.53", "La -1.96 -1.13 1.53", "La -1.96 1.13 -1.53", "La 0.00 -2.27 -1.53", "La 0.00 2.27 1.53", "O 0.00 -2.29 2.23", "O 0.00 2.29 -2.23", "O 1.99 -1.16 -2.23", "O -1.99 1.16 2.23", "O 1.99 1.16 2.23", "O -1.99 -1.16 -2.23"]}, {"method": "HSE06", "charge": -2, "stable_for_fermi_levels_eV": [3.64, 5.31], "net_spin_μB": 0, "structure": "One C lies on a 6-fold site of O, with 6 La at 2.67 to 2.68 Å and 6 O at 3.24 to 3.25 Å.", "energy_eV": {"HSE06": 328.688}, "of_which_Kumagai_Oba_correction_eV": 0.248, "nearest_atoms": ["C 0.00 0.00 0.00", "La 1.91 -1.09 1.52", "La 1.91 1.10 -1.52", "La -1.91 -1.09 1.52", "La -1.91 1.10 -1.52", "La 0.00 -2.21 -1.52", "La 0.00 2.21 1.52", "O 0.00 -2.33 2.25", "O 0.00 2.33 -2.26", "O 2.02 1.18 2.25", "O 2.02 -1.18 -2.25", "O -2.02 1.18 2.25", "O -2.02 -1.18 -2.25"], "next_state_found": {"method": "HSE06", "higher_by_eV": {"HSE06": 0.2}, "net_spin_μB": 0, "structure": "One C lies on a 4-fold site of O, with 4 La at 2.35 to 2.37 Å."}}], "search": {"charges_tried": [-8, -7, -6, -5, -4, -3, -2, -1, 0, 1, 2, 3, 4, 5, 6, 7, 8], "r2SCAN_relaxations_in_the_small_cell": 1000, "r2SCAN_relaxations_in_the_main_cell": 82, "HSE06_relaxations": 42}, "host_crystal": {"lattice": "relaxed in r²SCAN", "primitive_cell_Å": ["3.9357 0.0000 0.0000", "-1.9679 3.4085 0.0000", "0.0000 0.0000 6.1240"], "atoms_Å": ["La 0.0000 2.2723 1.5072", "La 1.9679 1.1362 4.6168", "O 0.0000 0.0000 0.0000", "O 0.0000 2.2723 3.9570", "O 1.9679 1.1362 2.1670"], "static_permittivity_in_r2SCAN_xx_yy_zz": [25.8, 25.8, 26.6], "supercells": {"small": {"atoms": 70, "nearest_image_Å": 10.4}, "main": {"atoms": 120, "nearest_image_Å": 13.6, "matrix": [[2, 4, 0], [2, -2, 0], [-1, -2, -2]], "k_point": [0.397, -0.188, -0.208]}, "large": {"atoms": 240, "nearest_image_Å": 17}}}, "notes_on_the_results": {"notes_with_values_in_HSE06_unless_they_name_another_method": ["C_O(+6) has more of the host's atoms off their sites than at -2, so its further carriers may be held by the rearranged host as much as by the defect.", "C_O(+6) fits a point charge poorly, so its correction may be off by 0.3 eV, by a rough estimate.", "C_O(+4) has more of the host's atoms off their sites than at -2, so its further carriers may be held by the rearranged host as much as by the defect.", "C_O(+2) has more of the host's atoms off their sites than at -2, so its further carriers may be held by the rearranged host as much as by the defect.", "As the cell gives it, C_O would also take the charge -3 within 0.5 eV of the conduction band. That isn't counted, as those electrons may be the host's own, and so may those of any level as near to that band.", "C_O(+8) has a state in which atoms of the host have joined or left their sites, which isn't counted, whether the host or a guest holds the further holes. It would lie under the less positive charges for a Fermi level below 0.33 eV.", "In HSE06 the host traps a hole by itself, 0.28 eV from the band's edge, so a further one that a defect holds no more than 0.05 eV deeper isn't counted."]}, "run_times": ["search of many r²SCAN relaxations, four at a time, in the small cell, 17 runs (70 atoms): 866 to 3,962 s each on 16 vCPUs (AMD EPYC, Intel Xeon).", "r²SCAN relaxation, in the main cell, 83 runs: 55 to 677 s each on 8 vCPUs (AMD EPYC, Intel Xeon).", "HSE06 band edges, in the primitive cell (5 atoms): 10 s on 32 vCPUs (AMD EPYC).", "r²SCAN band edges, in the primitive cell, 2 runs (5 atoms): 4 to 11 s each on 32 vCPUs (AMD EPYC).", "HSE06 relaxation, in the main cell, 43 runs: 6 to 27 s each on one H100.", "r²SCAN relaxation, in the large cell, 14 runs: 5 to 18 s each on one H100.", "PBE0 relaxation, in the main cell, 14 runs: 6 to 14 s each on one H100.", "PBE0 band edges, in the primitive cell (5 atoms): 8 s on 32 vCPUs (AMD EPYC)."]}